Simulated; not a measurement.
{"formula": "Ca2RhIr3Si4", "space_group": "P-4m2", "property": "relaxed structure and formation energy", "method": {"name": "r²SCAN", "program": "dft", "known_error": "On alloys and other crystals with few anions or none in our tests, it missed measured formation enthalpies by 0.05 eV per atom and volumes by 1.5% on average. Its competing phases and elements may have used any of our builds. Put on one zero, their energies agreed within 0.13 meV per atom in nine of ten, but about one magnetic run in fifty ended in another state."}, "notes": ["A learned potential took the relaxation's first steps, and DFT finished it. No distortion of lower symmetry was looked for, except any that an order of spins or orbitals brings, so the crystal may be unstable against one.", "The values with spin–orbit coupling rest on a further run, with no atom moved. All the others leave it out.", "The hull is built from a list of measured and predicted phases of these elements, in the same method. Most of those were relaxed by a learned potential and then loosely by DFT, which in a few left the potential's cell as it was.", "In our tests the cohesive energies of 22 transition metals missed by 0.4 eV per atom on average, and a compound carries its elements' errors in proportion.", "The states at the Fermi level are averaged over about 0.1 eV.", "A label such as Ir1 counts that element's sites, in the structure's order.", "The formation energy is relative to fcc Ca, fcc Rh, fcc Ir and diamond Si.", "Our list of phases has no other structure of this formula, so none was compared."], "structure": {"cell": {"a": 4.113, "c": 9.871}, "sites": [["Ca", "2g", 0, 0.5, 0.2512], ["Rh", "1a", 0, 0, 0], ["Ir", "1b", 0.5, 0.5, 0], ["Ir", "2g", 0, 0.5, 0.6288], ["Si", "1c", 0.5, 0.5, 0.5], ["Si", "1d", 0, 0, 0.5], ["Si", "2g", 0, 0.5, 0.8745]], "relaxed_in": "r²SCAN", "before_relaxation": {"source": "a calculated one from the Alexandria database", "space_group": "P-4m2", "cell": {"a": 4.151, "c": 9.888}, "sites": [["Ca", "2g", 0, 0.5, 0.2523], ["Rh", "1a", 0, 0, 0], ["Ir", "1b", 0.5, 0.5, 0], ["Ir", "2g", 0, 0.5, 0.6281], ["Si", "1c", 0.5, 0.5, 0.5], ["Si", "1d", 0, 0, 0.5], ["Si", "2g", 0, 0.5, 0.8737]]}}, "values": {"formation_energy_eV_per_atom": -0.98, "energy_above_hull_meV_per_atom": 51, "cohesive_energy_eV_per_atom": 5.94, "band_gap_eV": 0.0, "states_at_fermi_level_per_eV_per_atom": 0.42, "unenhanced_sommerfeld_coefficient_mJ_per_K2_per_mol_of_atoms": 1.0, "density_g_per_cm3": 8.67, "volume_Å3_per_atom": 16.7, "magnetic_order": "none", "formation_energy_with_spin_orbit_eV_per_atom": -0.971, "band_gap_with_spin_orbit_eV": 0.0, "states_at_fermi_level_with_spin_orbit_per_eV_per_atom": 0.39, "dimensions_of_bonding": 3, "is_polar": false, "nearest_neighbours_Å": {"Ir–Si": 2.4, "Rh–Si": 2.4, "Ca–Ir": 3.14}, "neighbours": {"Ca": "6 Ir (4 at 3.14 and 2 at 3.22 Å), 8 Si (4 at 3.16 and 4 at 3.20 Å) and 2 Rh at 3.22 Å [1 more Si at 3.72 Å]", "Rh": "4 Si at 2.40 Å, 4 Ir at 2.91 Å and 4 Ca at 3.22 Å", "Ir1": "4 Si at 2.40 Å, 4 Rh at 2.91 Å and 4 Ca at 3.22 Å", "Ir2": "5 Si at 2.42 Å and 4 Ca at 3.14 Å", "Si1 and Si2": "4 Ir at 2.42 Å, 4 Si at 2.91 Å and 4 Ca at 3.20 Å", "Si3": "2 Rh at 2.40 Å, 3 Ir (2 at 2.40 and 1 at 2.42 Å) and 4 Ca at 3.16 Å [1 more Ca at 3.72 Å]"}, "shortest_distances_of_other_pairs_Å": {"Ir–Ir": 3.86}, "lowest_mixture_of_other_formulas": [{"formula": "CaIr2Si2", "space_group": "I4/mmm", "share_of_atoms": 0.5, "formation_energy_eV_per_atom": -1.022, "structure_is_by_analogy": true}, {"formula": "CaRhIrSi2", "space_group": "I-4m2", "share_of_atoms": 0.5, "formation_energy_eV_per_atom": -1.04, "structure_is_from": "Alexandria"}], "energy_above_that_mixture_meV_per_atom": 51}, "notes_on_the_results": {"notes": ["No lower state came from starting with parallel or opposed spins."]}, "run_times": {"relaxation_and_ground_state": ["The learned potential PET-MAD, first guess at the structure, which DFT may not use (10 atoms): 9 s on 4 vCPUs (Intel Xeon).", "r²SCAN single point, 10 runs: from 11 s (10 atoms, 196 k-points, spin-polarised, light settings) to 44 s (20 atoms, 98 k-points, spin-polarised, light settings) on 4 vCPUs (AMD EPYC), summing to 3.8 min.", "r²SCAN single point, 2 runs (20 atoms, 108 k-points, spin-polarised, light settings): 20 to 26 s each on 16 vCPUs (AMD EPYC).", "r²SCAN relaxation, 2 runs (10 atoms): 10 s (256 k-points, 5 steps) and 16 s (576 k-points, 6 steps) on 16 vCPUs (AMD EPYC).", "r²SCAN single point with band energies (10 atoms, 256 k-points, bands at 148 k-points): 10 s on 16 vCPUs (AMD EPYC).", "r²SCAN single point with density of states (10 atoms, 147 k-points, 1,176-point k-mesh for the density of states): 31 s on 4 vCPUs (AMD EPYC).", "r²SCAN+SOC single point with density of states (10 atoms, 147 k-points, 1,176-point k-mesh for the density of states): 28 s on 16 vCPUs (AMD EPYC).", "Together these used 47 vCPU-minutes."]}}